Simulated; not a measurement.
{"property": "how strain changes a point defect's energies", "host": "fluorite-type CoSi2", "formula": "CoSi2", "defect": "Ta on a site of Co", "symbol": "Ta_Co", "method": "Plane-wave PAW DFT, in a supercell of 96 sites with 6×6×6 k-points, Methfessel–Paxton smearing of 0.2 eV and the defect's own symmetry, at 0 K and without vibrations, dispersion or spin–orbit coupling. It started on that site and was rattled and relaxed, and no other site was searched. PBEsol relaxed the atoms to 0.005 eV/Å without strain, and to 0.01 at each strain of the series. r²SCAN and RPBE each moved the atoms again, without strain. Each method has its own lattice and elastic constants, and its cutoff's middle is 390 eV in PBEsol, 570 eV in r²SCAN and 390 eV in RPBE. Each relaxed cell was searched for lower electronic states of that symmetry. A strained one starts from the unstrained structure and magnetic order, so another form may come lower under strain. Dipoles come from the stress less the perfect supercell's, averaged over the defect's own symmetry.", "known_error": "On about 4×4×4 k-points the main method (PBEsol, or RPBE in Fe, Co and Ni) missed 63 measured volumes of solutes and vacancies in elemental metals by just over 25% of their mean size on average, with every clear sign right, which narrowly fails a mark that was set beforehand. It was worst in iron and for both vacancies that were checked, whose contractions came out about twice the measured ones. No compound was checked. The series' departures from straight lines depend on the k-mesh, and are unsure.", "definitions": "Strain and stress are positive in tension. The conventional cell's a lies along x and its b in the plane of x and y, and tensors are listed as xx, yy, zz, yz, xz and xy. The elastic dipole is minus the formation energy's slope in the strain, with the atoms' chemical potentials fixed. The relaxation volume is that energy's slope in the pressure, where 1 Å³ is 6.24 meV/GPa. It's the crystal's change of volume at a fixed number of sites. An atom's listed neighbours are only its nearest, and may leave out bonds that are over about a tenth longer. Under biaxial strain the crystal is a film on the named plane with a free face, and under uniaxial stress a bar along the named direction with free sides, both by linear elasticity. Slopes are for the printed orientation under each equivalent plane or direction. The series takes at each sign the one that lowers the energy most, as if the defect could turn.", "notes": [], "host_crystal": {"space_group": "Fm-3m", "a_b_c_Å": {"PBEsol": [5.312, 5.312, 5.312], "r²SCAN": [5.315, 5.315, 5.315], "RPBE": [5.391, 5.391, 5.391]}, "volume_per_atom_Å3": {"PBEsol": 12.49, "r²SCAN": 12.51, "RPBE": 13.05}, "bulk_modulus_GPa": {"PBEsol": 194, "r²SCAN": 197, "RPBE": 171}, "elastic_constants_in_PBEsol_GPa": {"C11": 263, "C12": 160, "C44": 96}}, "structure_in_PBEsol": {"point_group_within_0.04_Å": "4mm", "in_words": "One Ta has 4 Si at 2.42 Å, and lies 0.86 Å from a site of Co, which in the perfect crystal has 8 neighbours at a mean 2.30 Å. The host's other largest moves are Si by 0.48 Å, Si by 0.48 Å, Si by 0.48 Å and Si by 0.48 Å.", "nearest_atoms_Å": ["Ta 0.00 0.00 0.00", "Si 1.66 0.59 1.66", "Si 1.66 0.59 -1.66", "Si -1.66 0.59 -1.66", "Si -1.66 0.59 1.66"]}, "Bader_charges_and_volumes_in_PBEsol": "Ta +0.53 e and 15.6 Å³; the perfect host's Co -1.17 e and 13.5 Å³; the perfect host's Si +0.58 e and 12.0 Å³", "elastic_dipole_eV": {"PBEsol": [21.0, 3.6, 21.0, 0.0, 0.0, 0.0], "r²SCAN": [21.9, 4.4, 21.9, 0.0, 0.0, 0.0], "RPBE": [19.5, 4.1, 19.5, 0.0, 0.0, 0.0]}, "relaxation_volume_Å3": {"PBEsol": 12.5, "r²SCAN": 13.1, "RPBE": 13.5}, "slopes_of_the_formation_energy": {"meV_per_%_of_biaxial_strain": {"(0 0 1), (1 0 0)": {"PBEsol": 10, "r²SCAN": 1, "RPBE": 8}, "(0 1 0)": {"PBEsol": -375, "r²SCAN": -386, "RPBE": -339}}, "meV_per_%_of_strain_under_uniaxial_stress": {"[1 0 0], [0 0 1]": {"PBEsol": -117, "r²SCAN": -120, "RPBE": -104}, "[0 1 0]": {"PBEsol": 123, "r²SCAN": 121, "RPBE": 109}}}, "agreement_of_the_methods": "Each of the defect's volumes and slopes has 3 methods. Of the 5 that aren't close to zero, they agree on every sign, and their range is a median 12% of the largest size.", "series_in_PBEsol": {"hydrostatic_pressure": {"volume_change_%": [-1.5, 0.0, 1.5], "pressure_GPa": [3.02, 0.0, -2.81], "defect": {"change_in_formation_energy_meV": [231, 0, -225], "mean_distance_from_Ta_to_its_4_nearest_Si_Å": [2.405, 2.416, 2.427]}}, "biaxial_strain_on_(0 0 1)_unless_another_is_named": {"strain_%": [-2.0, -1.0, 0.0, 1.0, 2.0], "stress_GPa": [-4.57, -2.27, 0.0, 2.28, 4.63], "volume_change_per_unit_strain": 0.78, "defect": {"plane": ["(0 0 1)", "(0 0 1)", null, "(0 1 0)", "(0 1 0)"], "change_in_formation_energy_meV": [-24, -12, 0, -368, -721], "mean_distance_from_Ta_to_its_4_nearest_Si_Å": [2.409, 2.412, 2.416, 2.426, 2.438]}}, "uniaxial_stress_along_[1 0 0]_unless_another_is_named": {"strain_%": [-1.0, 0.0, 1.0], "stress_GPa": [-1.47, 0.0, 1.36], "volume_change_per_unit_strain": 0.24, "defect": {"direction": ["[0 1 0]", null, "[1 0 0]"], "change_in_formation_energy_meV": [-125, 0, -115], "mean_distance_from_Ta_to_its_4_nearest_Si_Å": [2.416, 2.416, 2.419]}}}, "run_times": ["PBEsol relaxation, in the DFT code (96 atoms): 52 s on 16 vCPUs (AMD EPYC).", "PBEsol relaxation and search for lower states of the perfect supercell, in the DFT code (96 atoms): 55 s on 16 vCPUs (AMD EPYC).", "PBEsol relaxation and search for lower states, in the DFT code (96 atoms): 502 s on 16 vCPUs (AMD EPYC).", "PBEsol relaxations and searches for lower states under strain of the perfect supercell, in the DFT code, 5 runs (96 atoms): 101 to 382 s each on 16 vCPUs (AMD EPYC).", "PBEsol relaxations and searches for lower states under strain, in the DFT code, 3 runs (96 atoms): 907 to 2,007 s each on 16 vCPUs (AMD EPYC).", "r²SCAN relaxation and search for lower states of the perfect supercell, in the DFT code (96 atoms): 144 s on 16 vCPUs (AMD EPYC).", "r²SCAN relaxation and search for lower states, in the DFT code (96 atoms): 1,483 s on 16 vCPUs (AMD EPYC).", "RPBE relaxation and search for lower states of the perfect supercell, in the DFT code (96 atoms): 84 s on 16 vCPUs (AMD EPYC).", "RPBE relaxation and search for lower states, in the DFT code (96 atoms): 541 s on 16 vCPUs (AMD EPYC)."]}